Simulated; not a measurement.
{"formula": "Sr2MgPt4Ga3", "space_group": "P-4m2", "property": "orbital make-up of the electronic states", "method": {"name": "r²SCAN, with Löwdin's projections of the states", "program": "our DFT code", "known_error": "In our tests on 61 crystals, our DFT code and VASP agreed within 0.05 eV on a centre and 1 point on a share nine times in ten, but another choice of orbitals often changes a share by 10 to 60% of itself, and typically moves a centre by 0.1 eV, or by 0.3 for an early metal's d and 0.7 for a metal's p."}, "notes": ["Our DFT code projects the states on free atoms' orbitals, made orthogonal by Löwdin's method, and our own script averages over energy, so counts and shares are approximate.", "A shell's centre is the mean energy of the middle 80% of its filled states, over all its element's atoms, and its marks are the means around their 10% and 90% points. Its count includes its share of the bonds, so a formally empty shell has one too.", "Energies are from the Fermi level, and states are counted down to −12 eV, or −17 for Ga 4s and Ga 4p. A shell may have gaps between its marks, so its centre is a mean and needn't be a level. Weight in a distant band can pull a mark far out, and the centre too.", "Densities of states are of both spins, and are converged to about 5%, except beside narrow peaks and in dips. Those at the Fermi level are averaged over about 0.1 eV, so beside a steep edge they take in its tail.", "The rest of the states lies in shells that aren't named, such as most elements' outer s, or in no orbital, as between the atoms. Most metals' empty p shells aren't projected on, so their neighbours' counts and shares take in part of that weight.", "The empty d shell of Sr is projected on for the shares, and not for the counts.", "The d shell of Sr is wide enough to take in part of the neighbours' states, so its weight at the Fermi level can be too high.", "These states are calculated without spin–orbit coupling, which would split Pt 5d."], "structure": {"cell": {"a": 4.238, "c": 11.054}, "sites": [["Sr", "2g", 0, 0.5, 0.2549], ["Mg", "1a", 0, 0, 0], ["Pt", "1c", 0.5, 0.5, 0.5], ["Pt", "1d", 0, 0, 0.5], ["Pt", "2g", 0, 0.5, 0.8594], ["Ga", "1b", 0.5, 0.5, 0], ["Ga", "2g", 0, 0.5, 0.6275]], "relaxed_in": "r²SCAN", "starting_structure": "a calculated one from the Alexandria database"}, "values": {"filled_shells": {"Pt 5d": {"electrons_per_atom": 9.2, "centre_eV": -3.54, "lower_mark_eV": -5.1, "upper_mark_eV": -2.4}, "Ga 4s": {"electrons_per_atom": 1.4, "centre_eV": -6.73, "lower_mark_eV": -8.7, "upper_mark_eV": -1.5}, "Ga 4p": {"electrons_per_atom": 2.4, "centre_eV": -3.31, "lower_mark_eV": -5.8, "upper_mark_eV": -0.5}}, "states_at_the_fermi_level_per_eV_per_atom": 0.44, "mean_states_per_eV_per_atom_in_ranges_from_the_fermi_level": {"−1.5 to 0 eV": 0.31, "−0.3 to 0 eV": 0.38, "0 to 0.3 eV": 0.49, "0 to 1.5 eV": 0.48}, "shares_at_the_fermi_level_percent": {"Ga 4p": 35, "Pt 5d": 25, "Sr 4d": 19, "Ga 4s": 5, "the rest": 16}, "states_at_the_fermi_level_per_eV_per_atom_of_its_element": {"Sr 4d": 0.41, "Pt 5d": 0.27, "Ga 4s": 0.078, "Ga 4p": 0.5}}, "ground_state": {"method": "r²SCAN", "program": "our DFT code", "energy_above_hull_meV_per_atom": 0, "magnetic_order": "none"}, "repeats": [{"of": "the analysis of the shells", "report": ["Our own script projected VASP's r²SCAN states of our DFT code's structure on free atoms' orbitals, made orthogonal by Löwdin's method, so counts and shares are approximate.", "Filled states per atom, of the shells that this analysis covers, with their centre, and in brackets their mean energies around the 10% and the 90% mark: Pt 5d, 9.2 electrons at −3.54 eV (−5.06 to −2.35); Ga 4s, 1.4 electrons at −6.70 eV (−8.69 to −1.46); Ga 4p, 2.4 electrons at −3.30 eV (−5.76 to −0.48).", "Energies are from the Fermi level, and states are counted down to −12 eV, or −17 for Ga 4s and Ga 4p. A shell may have gaps between its marks, and a little weight in a distant band can pull either one far out."]}, {"of": "the analysis of the Fermi level", "report": ["Our own script projected VASP's r²SCAN states of our DFT code's structure on free atoms' orbitals, made orthogonal by Löwdin's method, so counts and shares are approximate.", "States at the Fermi level, per eV and per atom of each element: Sr 4d 0.411, Pt 5d 0.278, Ga 4s 0.078 and Ga 4p 0.506. So the states there are 19% Sr 4d, 25% Pt 5d, 5% Ga 4s, 35% Ga 4p and 16% in other orbitals. The d shell of Sr is wide enough to take in part of its neighbours' states, so its share can be too high.", "All the states, of both spins, per eV and atom: 0.437 at the Fermi level. Below it they average 0.380 over 0.3 eV and 0.306 over 1.5 eV, and above it 0.494 and 0.476.", "Within 1.5 eV of the Fermi level, and averaged over about 0.1 eV, that density is highest (0.53) at +1.00 eV. It is lowest (0.24) at −1.25 eV."]}], "notes_on_the_results": {"notes": ["Within 1.5 eV of the Fermi level the density of states, per eV and atom and averaged over about 0.1 eV, is highest (0.53) at +1.00 eV. Within 1.5 eV of the Fermi level it is lowest (0.24) at −1.25 eV."]}, "run_times": {"this_property": ["Our DFT code, r²SCAN single point with density of states, 2 runs (10 atoms, 324 k-points, 1,536-point k-mesh for the density of states): 38 to 39 s each on 16 vCPUs (AMD EPYC).", "Of these, the runs added for the analysis of the shells (methods run: r²SCAN) used 10 vCPU-minutes.", "Of these, the runs added for the analysis of the Fermi level (methods run: r²SCAN) used 10 vCPU-minutes.", "A calculation may also rest on runs that weren't added for it."]}}